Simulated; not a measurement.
{"formula": "Ba2YInTe5", "space_group": "Cmc2_1", "property": "the gap in a hybrid that is tuned to an exact condition in this crystal", "method": {"name": "an optimally tuned hybrid, starting from the crystal as relaxed in r²SCAN+rVV10", "program": "Our DFT code; Quantum ESPRESSO 7.5 and the patched development version 8.0dev_s227 for the tuning; Wannier90 4.0.3", "run_in": "an optimally tuned hybrid with spin–orbit coupling", "in_general": "It is a PBE-based variant of Wing et al.'s hybrid (arXiv:2012.03278). Exact exchange has a share 1/ε∞ at long range. At short range it is tuned until removing an electron from a valence Wannier function costs its level's depth. Elements beyond Ni bring spin–orbit coupling. On 16 simple solids' measured cells, ours missed measured gaps by 0.13 eV on average, 0.4 at worst, allowing for omitted zero-point motion. Quantum ESPRESSO gives the energies, Wannier90 the function, pydefect the images' term and our DFT code the bands. Our own scripts find the share and the function's level and spread, and take spin–orbit coupling and off-mesh edges from a simpler hybrid.", "caveats": ["With r²SCAN's permittivity in place of a hybrid's, this version's gaps lay 0.1 eV under the published method's on average in 16 solids, and 0.3 eV under at most."]}, "notes": ["The crystal as relaxed in r²SCAN+rVV10 was calculated, with no atom moved, in a hybrid based on PBE whose share of exact exchange changes smoothly with the distance between electrons, from one value to another, and is half-way at 1.3 Å. That distance, set by a range parameter of 0.2 per bohr, is held fixed. Quantum ESPRESSO and Wannier90 tuned the share, and our DFT code gave the bands."], "structure": {"cell": {"a": 4.545, "b": 20.228, "c": 14.189}, "sites": [["Ba", "4a", 0, 0.1191, 0], ["Ba", "4a", 0, 0.1304, 0.3663], ["Y", "4a", 0, 0.2088, 0.6642], ["In", "4a", 0, 0.444, 0.249], ["Te", "4a", 0, 0.049, 0.6316], ["Te", "4a", 0, 0.2922, 0.0207], ["Te", "4a", 0, 0.3097, 0.3174], ["Te", "4a", 0, 0.3563, 0.681], ["Te", "4a", 0, 0.4956, 0.921]], "relaxed_in": "r²SCAN+rVV10", "starting_structure": "a measured one from the Crystallography Open Database"}, "values": {"band_gap_by_the_optimally_tuned_hybrid_in_eV": 1.63, "excess_of_the_least_direct_gap_over_the_band_gap_by_the_optimally_tuned_hybrid_in_eV": 0, "tuned_share_of_exact_exchange_at_short_range_in_%": 41.6, "spread_of_the_Wannier_function_that_it's_tuned_on_in_Å²": 3.51}, "notes_on_the_results": {"notes": ["At long range the share is 13.2%, the inverse of the electronic permittivity, which by perturbation theory in r²SCAN is 7.56, the mean of the principal values 7.04, 7.69 and 7.95.", "The share at short range was tuned on a Wannier function of the topmost isolated valence bands (14 per formula unit). Of the functions nearest to Te, which make up 97% of the levels near the valence top, it had the highest mean level in a first trial. Its centre is at Te, and its spread is 3.51 Å².", "In exact theory, taking an electron out of the highest filled level costs just that level's depth. A solid's bands are too spread out to show whether a hybrid obeys this, so it is asked of the function. In a cell of 54 atoms, with 0.22 eV added for the hole's periodic images, taking the electron out cost 0.21 eV more than the depth at a share of 25%, and 0.03 eV more than the depth at a share of 39%. A straight line through those gives the tuned share, 41.6%. An error of a tenth in the images' term would move that by 1.7 points.", "Band gap in the tuned hybrid, with spin–orbit coupling: 1.63 eV, direct, at Γ. Without the coupling the band gap is 1.91 eV. The change that the coupling makes was found on a coarser k-mesh."]}, "run_times": {"this_calculation": ["Our DFT code, r²SCAN DFPT permittivity and Born charges with their ground state (18 atoms, 40 k-points, 360-point k-mesh for the density and further k-points of its own for the field's response): 3.8 min on 16 vCPUs (AMD EPYC).", "pydefect, image-charge correction: 2 s on 4 vCPUs (AMD EPYC).", "Our DFT code, PBE-based global hybrid single point with band energies, 2 runs (18 atoms, bands at 2 k-points): 74 s (10 k-points) and 2.5 min (24 k-points) on 32 vCPUs (AMD EPYC).", "Our DFT code, range-separated hybrid single point, 2 runs (18 atoms): 2.1 min (10 k-points) and 2.1 min (24 k-points) on 32 vCPUs (AMD EPYC).", "Our DFT code, r²SCAN+SOC single point with band energies (18 atoms, 10 k-points, with a search for the band edges over many further k-points): 36 s on 16 vCPUs (AMD EPYC).", "Our DFT code, PBE-based global hybrid+SOC single point (18 atoms, 10 k-points): 17 min on 32 vCPUs (AMD EPYC)."]}}